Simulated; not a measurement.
{"formula": "C4H7AgN2O3", "space_group": "C222_1", "property": "Bader charges", "method": {"name": "r²SCAN+rVV10, with Bader's analysis of the density", "program": "our DFT code", "known_error": "In our tests on over 100 crystals, our DFT code's and VASP's mean charges of an element differed by 0.01 e in the median, and by about 0.3 e at most, in perchlorates, where our DFT code's match a calculation with all the electrons."}, "notes": ["Sites are numbered by element in the order of the structure's list, and are given only where an element's atoms differ by 0.05 e or more.", "A Bader charge is not an oxidation state: in a salt it's usually smaller, and in an alloy it also counts how the atoms share the space.", "Our own script averages the atoms' charges, and gives any maximum of the density on a bond between two like atoms of a non-metal or metalloid to those atoms.", "The remaining notes are on the crystal's structure and ground state.", "r²SCAN+rVV10 puts Cu's and Ag's filled d levels too high, so such a compound's gap is typically 0.6 to 1.1 eV too narrow, and can close."], "structure": {"cell": {"a": 7.411, "b": 7.745, "c": 21.034}, "sites": [["Ag", "8c", 0.1105, 0.038, 0.4276], ["C", "8c", 0.0059, 0.4245, 0.5746], ["C", "8c", 0.1918, 0.4244, 0.7036], ["C", "8c", 0.195, 0.4975, 0.5868], ["C", "8c", 0.2211, 0.4367, 0.3459], ["O", "8c", 0.0136, 0.2946, 0.9592], ["O", "8c", 0.1214, 0.5148, 0.9012], ["O", "8c", 0.1294, 0.2814, 0.6884], ["N", "8c", 0.162, 0.1242, 0.0695], ["N", "8c", 0.233, 0.4667, 0.7633], ["H", "8c", 0.1232, 0.3339, 0.3365], ["H", "8c", 0.144, 0.1197, 0.8407], ["H", "8c", 0.1698, 0.2309, 0.098], ["H", "8c", 0.1807, 0.1735, 0.025], ["H", "8c", 0.2048, 0.3892, 0.4442], ["H", "8c", 0.19, 0.39, 0.7991], ["H", "8c", 0.2162, 0.0852, 0.7247]], "relaxed_in": "r²SCAN+rVV10", "starting_structure": "a measured one from the Crystallography Open Database"}, "values": {"mean_charges_e": {"Ag": 0.58, "C": 0.9, "O": -1.26, "N": -1.23, "H": 0.29}, "charges_of_unlike_sites_e": {"C1": 1.73, "C2": 1.54, "C3": 0.36, "C4": -0.02, "N1": -1.12, "N2": -1.34, "H1": 0.05, "H2": 0.07, "H3": 0.45, "H4": 0.44, "H5": 0.06, "H6": 0.45, "H7": 0.51}, "mean_basin_volumes_Å3": {"Ag": 22.9, "C": 6.0, "O": 15.1, "N": 14.4, "H": 4.0}}, "ground_state": {"method": "r²SCAN+rVV10", "program": "our DFT code", "energy_above_hull_meV_per_atom": 153, "magnetic_order": "none"}, "notes_on_the_results": {"notes": ["The remaining notes are on the crystal's structure and ground state.", "Its volume ends 6% smaller than in the measured structure from which it began. The calculation leaves out thermal and zero-point expansion."]}, "run_times": {"this_property": ["Our DFT code, r²SCAN+rVV10 single point with Bader charges (68 atoms, 64 k-points): 53 s on 16 vCPUs (AMD EPYC)."]}}